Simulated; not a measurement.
{"formula": "HoZnSn2", "space_group": "P4/nmm", "property": "electric field gradients and quadrupole couplings", "method": {"name": "r²SCAN", "program": "our DFT code", "known_error": "In our tests on 74 crystals, 83 quadrupole couplings of various elements lay typically 10% from the measured ones, and within 25% four times in five, though small ones can be far off."}, "notes": ["The gradients are for atoms at rest. Vzz is the tensor's principal value of largest size. A coupling is the size of eQVzz/h, for the isotope's tabulated quadrupole moment Q (Stone, IAEA, INDC(NDS)-0833, 2021). A site's number counts its element's sites in the structure's order.", "Spin–orbit coupling is left out, which can move the gradients at and beside Sn. In our tests it moved some heavy elements' by next to nothing, and Bi's in Bi₂Se₃ by over half.", "In our tests on five metals of lanthanides with 4f in the core, each relaxed in both codes, our DFT code's and VASP's gradients at atoms other than the lanthanide and Pt differed by up to a quarter, and small ones and their asymmetries by more.", "Any hyperfine field from the 4f moments of Ho is left out.", "The remaining notes are on the crystal's structure and ground state.", "Ho is calculated as trivalent, with its 4f electrons held in the core, so their moment and levels are left out. Its PAW file is pslibrary's, regenerated with an added f projector that was set by agreement with VASP.", "r²SCAN puts grey tin, the reference for Sn, about 0.1 eV per atom too far below white tin, the metal (against the real difference in Mehl et al., arXiv:2010.07168). So a metal's formation energy can be about 0.1 eV too high for each Sn atom, as our fit to measured intermetallics also finds, with a wide scatter. That changes its energy above the hull only where elemental Sn is a competing phase.", "The ground state's values with spin–orbit coupling are our DFT code's without it, plus the changes that VASP finds in r²SCAN, since our DFT code can't add it with our PAW files that hold 4f electrons in the core."], "caution": "Some of these results are doubtful; see the notes after them.", "structure": {"origin_choice": 2, "cell": {"a": 4.317, "c": 9.805}, "sites": [["Ho", "2c", 0.25, 0.25, 0.2493], ["Zn", "2a", 0.75, 0.25, 0], ["Sn", "2b", 0.75, 0.25, 0.5], ["Sn", "2c", 0.25, 0.25, 0.8202]], "relaxed_in": "r²SCAN", "starting_structure": "a calculated one from the Materials Project"}, "values": {"sites": {"Ho": {"Vzz_1e21_V_per_m2": null}, "Zn": {"Vzz_1e21_V_per_m2": -1.62, "asymmetry": 0.0, "Vzz_axis": "along c", "isotope": "67Zn", "quadrupole_coupling_size_MHz": 4.79, "highest_NQR_line_MHz": 1.44}, "Sn1": {"Vzz_1e21_V_per_m2": -16.7, "asymmetry": 0.0}, "Sn2": {"Vzz_1e21_V_per_m2": 16.9, "asymmetry": 0.0}}}, "ground_state": {"method": "r²SCAN", "program": "our DFT code", "energy_above_hull_meV_per_atom": 29, "magnetic_order_without_4f_moments": "none"}, "notes_on_the_results": {"notes": ["In 10²¹ V/m², Vzz comes out as +0.89 (asymmetry 0.00) at Ho. That isn't given as a value, since the 4f electrons are frozen as a round shell, which leaves out their own gradient.", "At Sn1 and Sn2, a coarser mesh of k-points may change the gradient by up to a quarter, or by 0.04 × 10²¹ V/m² where it is small."]}, "run_times": {"this_property": ["Our DFT code, r²SCAN single point with electric field gradients (8 atoms, 2,250 k-points): 16 s on 16 vCPUs (AMD EPYC).", "Our DFT code, r²SCAN single point with electric field gradients (8 atoms, 1,024 k-points): 21 s on 4 vCPUs (AMD EPYC).", "Together these used 5.7 vCPU-minutes."]}}